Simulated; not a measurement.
{"material": "amorphous B₀.₉Ba₀.₁O₁.₂₄N₀.₁₄ on Ga₂AsSb", "family": "amorphous insulators on silicon, germanium and other cubic channels", "design": {"channel": "Ga2AsSb", "host": "B", "guest": "Ba", "share": 0.1, "nitrogen": 0.1}, "what": "one cell of amorphous B₀.₉Ba₀.₁O₁.₂₄N₀.₁₄", "formula": "Ba5B49N7O68", "method": "Quenched from the melt with the learned potential PET-MAD, which also gave the vibrations, and relaxed with its cell in r²SCAN (our DFT code). The gap with vibrations is from one snapshot, so its difference from the gap at rest is noisy. A gap is at Γ. It passes over one filled level for every 20 anions, and up to as many empty ones that are spread over fewer than ten atoms. The optical permittivity is from r²SCAN in VASP.", "check_against_measurements": {"summary": "This method failed its check, against internal photoemission from one group on 12 channels and photoemission from seven groups on silicon. Between channels, a change in the insulator's conduction edge over the channel's valence edge was 0.68 eV off (root mean square), where 0.5 was allowed and predicting no change gives 0.70. A change of insulator was 0.69 eV off for electrons, against 0.64, and 0.87 for holes, against 0.92. Without silica, both were about twice as far off as predicting no change. Against internal photoemission, the conduction edges of insulators other than silica lay 0.5 eV too low on silicon, on average, and 0.5 eV too high on germanium. Barriers for holes were 0.7 eV too high on average, and Al₂O₃'s and HfO₂'s on silicon 0.9 to 2.3 eV too high. Nine of the alloy channels weren't compared, SiGe among them. The channel's gap, which the barrier for electrons subtracts, is unchecked, as are the density, the permittivity and the bonds.", "properties": {}}, "caveats": ["By our own rule, a cell is partly crystallised if its cations' strongest Bragg peak is over half a perfect crystal's. Glassy ones have 0.15 to 0.4 of it, and some lie between.", "The hybrid's gaps of these glasses can miss those of real films by about 2 eV either way. Silica's is 9.9 eV against a measured 8.9 (Afanas'ev and Stesmans, 2000)."], "quench_ps": 13.8, "partly_crystallised": false, "density_g_cm3": 2.241, "optical_permittivity_zz": 2.222, "gap_ev": {"r2scan": 5.084, "hse06": 5.954, "dielectric_dependent_pbe0": 8.46, "dielectric_dependent_pbe0_with_vibrations": 8.247}, "cations": {"B": {"anions_around": 3.061, "median_bond_angstrom": 1.385}, "Ba": {"anions_around": 7.0, "median_bond_angstrom": 2.785}}, "largest_force_left_ev_angstrom": 0.22, "structure_from_learned_potential": {"lattice_angstrom": [[12.672, 0.0, 0.0], [0.0, 12.672, 0.0], [0.0, 0.0, 12.672]], "sites_fractional": [["N", 0.6584, 0.9393, 0.8108], ["B", 0.5817, 0.7773, 0.9823], ["B", 0.7615, 0.1565, 0.5528], ["O", 0.9608, 0.4615, 0.3888], ["O", 0.6778, 0.428, 0.5196], ["B", 0.7066, 0.8548, 0.8688], ["B", 0.9214, 0.8745, 0.6103], ["B", 0.3533, 0.4181, 0.7873], ["N", 0.3104, 0.1333, 0.158], ["O", 0.5362, 0.0255, 0.6875], ["O", 0.89, 0.3374, 0.1646], ["B", 0.2866, 0.5928, 0.7068], ["O", 0.2081, 0.3762, 0.5898], ["O", 0.5785, 0.487, 0.8719], ["O", 0.5903, 0.37, 0.2058], ["O", 0.2878, 0.3387, 0.7594], ["O", 0.809, 0.8927, 0.8805], ["B", 0.6594, 0.6438, 0.3911], ["B", 0.8063, 0.5903, 0.2683], ["O", 0.9997, 0.7991, 0.6146], ["B", 0.7365, 0.8743, 0.5492], ["O", 0.5587, 0.2859, 0.5631], ["O", 0.6082, 0.1821, 0.7561], ["O", 0.7635, 0.6125, 0.3668], ["O", 0.5887, 0.6059, 0.118], ["B", 0.5526, 0.9462, 0.7646], ["O", 0.8664, 0.4946, 0.6821], ["O", 0.7495, 0.5485, 0.1884], ["O", 0.7487, 0.2602, 0.8484], ["B", 0.6645, 0.3262, 0.5739], ["O", 0.0358, 0.1519, 0.8844], ["O", 0.7034, 0.0466, 0.3268], ["O", 0.4132, 0.4012, 0.8763], ["B", 0.3551, 0.1672, 0.404], ["O", 0.6334, 0.8578, 0.5812], ["O", 0.1304, 0.0628, 0.1812], ["B", 0.1181, 0.148, 0.6183], ["O", 0.7555, 0.5194, 0.8298], ["O", 0.1514, 0.9995, 0.8316], ["B", 0.4827, 0.4679, 0.9213], ["B", 0.5531, 0.9124, 0.5298], ["O", 0.2006, 0.5596, 0.6463], ["B", 0.6778, 0.9821, 0.4086], ["B", 0.4185, 0.4611, 0.3673], ["O", 0.659, 0.7643, 0.9063], ["O", 0.711, 0.1516, 0.1777], ["O", 0.1861, 0.2132, 0.6774], ["B", 0.5066, 0.268, 0.4714], ["B", 0.6815, 0.5514, 0.1049], ["B", 0.7722, 0.5164, 0.7208], ["O", 0.4059, 0.2269, 0.4793], ["B", 0.1813, 0.4794, 0.5766], ["Ba", 0.9365, 0.6127, 0.5445], ["B", 0.9168, 0.351, 0.0694], ["O", 0.6897, 0.5604, 0.6544], ["B", 0.0708, 0.9079, 0.3716], ["O", 0.0475, 0.9094, 0.2638], ["O", 0.8177, 0.8354, 0.6078], ["B", 0.0836, 0.461, 0.3953], ["O", 0.5217, 0.8354, 0.2175], ["O", 0.8521, 0.1093, 0.5236], ["N", 0.0096, 0.1593, 0.623], ["O", 0.7554, 0.9217, 0.4536], ["B", 0.5058, 0.3208, 0.2758], ["O", 0.6947, 0.336, 0.6865], ["B", 0.7664, 0.162, 0.8929], ["O", 0.1582, 0.2439, 0.2132], ["B", 0.6957, 0.1841, 0.0731], ["B", 0.1836, 0.075, 0.4509], ["O", 0.1713, 0.0687, 0.5587], ["B", 0.9389, 0.0832, 0.5866], ["B", 0.6816, 0.5053, 0.9046], ["O", 0.1284, 0.3563, 0.3739], ["O", 0.618, 0.7177, 0.3229], ["Ba", 0.5105, 0.6828, 0.7479], ["O", 0.6879, 0.0968, 0.6073], ["N", 0.4794, 0.2378, 0.1933], ["O", 0.5533, 0.293, 0.3761], ["O", 0.1846, 0.8177, 0.5653], ["N", 0.6089, 0.6037, 0.4825], ["O", 0.2469, 0.1554, 0.4114], ["O", 0.0919, 0.5331, 0.3041], ["O", 0.4462, 0.6902, 0.54], ["O", 0.0415, 0.8332, 0.4405], ["O", 0.622, 0.258, 0.0518], ["B", 0.6733, 0.0616, 0.2246], ["B", 0.2301, 0.3095, 0.6727], ["O", 0.6144, 0.9929, 0.1674], ["B", 0.108, 0.0023, 0.2639], ["B", 0.5743, 0.8957, 0.1467], ["B", 0.9849, 0.5328, 0.307], ["O", 0.7104, 0.5104, 0.0095], ["O", 0.4785, 0.8763, 0.7865], ["O", 0.5766, 0.9789, 0.4475], ["B", 0.0864, 0.8207, 0.5425], ["B", 0.6815, 0.2622, 0.7607], ["O", 0.5036, 0.7009, 0.9837], ["O", 0.9135, 0.595, 0.2577], ["O", 0.7996, 0.0824, 0.827], ["O", 0.1172, 0.5059, 0.493], ["O", 0.3628, 0.5133, 0.7362], ["O", 0.4575, 0.5223, 0.0111], ["O", 0.4095, 0.125, 0.3227], ["Ba", 0.9645, 0.3066, 0.781], ["Ba", 0.2787, 0.9035, 0.7114], ["B", 0.4433, 0.7826, 0.4856], ["B", 0.5609, 0.2872, 0.1382], ["O", 0.9417, 0.364, 0.9747], ["O", 0.3079, 0.6895, 0.7361], ["B", 0.5294, 0.7779, 0.3074], ["N", 0.4257, 0.5298, 0.4413], ["B", 0.7618, 0.9828, 0.8345], ["O", 0.5881, 0.8626, 0.0448], ["B", 0.0934, 0.0752, 0.8592], ["B", 0.3979, 0.1615, 0.2164], ["B", 0.6613, 0.5263, 0.5543], ["B", 0.2073, 0.1407, 0.18], ["N", 0.131, 0.0066, 0.3784], ["O", 0.4129, 0.3928, 0.2935], ["O", 0.9483, 0.9762, 0.6118], ["O", 0.4482, 0.784, 0.3777], ["O", 0.7425, 0.2569, 0.5218], ["B", 0.4909, 0.6041, 0.4854], ["O", 0.7575, 0.1404, 0.9972], ["B", 0.1453, 0.2985, 0.2944], ["O", 0.4507, 0.8759, 0.5415], ["B", 0.609, 0.1057, 0.6806], ["B", 0.5144, 0.609, 0.0399], ["Ba", 0.7669, 0.3281, 0.3235]]}, "structure_after_r2scan": {"lattice_angstrom": [[11.694, 0.097, 0.117], [0.097, 13.009, 0.232], [0.117, 0.232, 11.706]], "sites_fractional": [["N", 0.6381, 0.9253, 0.8216], ["B", 0.554, 0.7768, 0.0092], ["B", 0.7318, 0.1576, 0.5699], ["O", 0.9498, 0.4517, 0.3539], ["O", 0.681, 0.439, 0.5197], ["B", 0.6921, 0.8397, 0.8802], ["B", 0.977, 0.8749, 0.6134], ["B", 0.3649, 0.398, 0.7891], ["N", 0.2911, 0.1967, 0.1295], ["O", 0.493, 0.0403, 0.7406], ["O", 0.0484, 0.3781, 0.1197], ["B", 0.2562, 0.5653, 0.7174], ["O", 0.1816, 0.3491, 0.6109], ["O", 0.5871, 0.5046, 0.8857], ["O", 0.6088, 0.4018, 0.1639], ["O", 0.3221, 0.3089, 0.754], ["O", 0.8056, 0.8699, 0.8772], ["B", 0.6154, 0.6677, 0.3964], ["B", 0.7849, 0.6004, 0.2841], ["O", 0.0844, 0.8298, 0.6364], ["B", 0.7907, 0.8455, 0.543], ["O", 0.5379, 0.314, 0.5617], ["O", 0.589, 0.1924, 0.7864], ["O", 0.7315, 0.6575, 0.3649], ["O", 0.5816, 0.5881, 0.1265], ["B", 0.5178, 0.9471, 0.7967], ["O", 0.8763, 0.5245, 0.6526], ["O", 0.7377, 0.5207, 0.231], ["O", 0.78, 0.2365, 0.827], ["B", 0.6533, 0.3412, 0.5835], ["O", 0.9479, 0.1543, 0.8921], ["O", 0.7172, 0.037, 0.3302], ["O", 0.432, 0.3915, 0.8832], ["B", 0.3376, 0.1992, 0.3906], ["O", 0.6876, 0.8219, 0.5925], ["O", 0.1696, 0.0426, 0.1508], ["B", 0.1279, 0.1284, 0.622], ["O", 0.7817, 0.521, 0.8328], ["O", 0.0846, 0.0056, 0.8612], ["B", 0.4821, 0.4727, 0.9295], ["B", 0.5876, 0.8627, 0.5433], ["O", 0.1765, 0.5334, 0.636], ["B", 0.703, 0.959, 0.4092], ["B", 0.3918, 0.4818, 0.3516], ["O", 0.6404, 0.7539, 0.9296], ["O", 0.7062, 0.1577, 0.1806], ["O", 0.2105, 0.1805, 0.6814], ["B", 0.4881, 0.3086, 0.4595], ["B", 0.6648, 0.5052, 0.1327], ["B", 0.78, 0.5349, 0.7138], ["O", 0.3776, 0.2744, 0.4592], ["B", 0.1721, 0.4472, 0.5685], ["Ba", 0.0009, 0.6325, 0.5193], ["B", 0.0585, 0.3769, 0.0097], ["O", 0.6764, 0.5666, 0.6605], ["B", 0.169, 0.8802, 0.3592], ["O", 0.1613, 0.8693, 0.2423], ["O", 0.8905, 0.8059, 0.5908], ["B", 0.0853, 0.4425, 0.3534], ["O", 0.467, 0.8833, 0.2407], ["O", 0.8252, 0.0971, 0.552], ["N", 0.0108, 0.1538, 0.6257], ["O", 0.7985, 0.9044, 0.4445], ["B", 0.4983, 0.3617, 0.2473], ["O", 0.678, 0.3462, 0.7047], ["B", 0.8175, 0.1402, 0.8823], ["O", 0.0916, 0.2075, 0.1859], ["B", 0.7081, 0.1803, 0.0619], ["B", 0.1994, 0.0648, 0.4466], ["O", 0.1704, 0.0441, 0.5591], ["B", 0.9331, 0.0794, 0.5976], ["B", 0.7008, 0.5069, 0.918], ["O", 0.1236, 0.3492, 0.3064], ["O", 0.5571, 0.7435, 0.3356], ["Ba", 0.4902, 0.6829, 0.756], ["O", 0.6356, 0.1103, 0.614], ["N", 0.4798, 0.2809, 0.1633], ["O", 0.5464, 0.3352, 0.3574], ["O", 0.2829, 0.8317, 0.5918], ["N", 0.57, 0.6048, 0.4868], ["O", 0.2313, 0.1639, 0.4193], ["O", 0.0923, 0.5397, 0.2794], ["O", 0.3816, 0.6785, 0.5468], ["O", 0.1423, 0.8103, 0.4459], ["O", 0.6501, 0.2677, 0.0264], ["B", 0.6713, 0.0643, 0.2274], ["B", 0.2415, 0.2796, 0.6802], ["O", 0.6024, 0.0055, 0.1673], ["B", 0.1775, 0.978, 0.2403], ["B", 0.5433, 0.9163, 0.1603], ["B", 0.9769, 0.5402, 0.2877], ["O", 0.7317, 0.4951, 0.0285], ["O", 0.4397, 0.8752, 0.8252], ["O", 0.5975, 0.9346, 0.4544], ["B", 0.1751, 0.8286, 0.5567], ["B", 0.6782, 0.2595, 0.7748], ["O", 0.4672, 0.7074, 0.0247], ["O", 0.9011, 0.6187, 0.2674], ["O", 0.8028, 0.0535, 0.8108], ["O", 0.1231, 0.4655, 0.4657], ["O", 0.3482, 0.4954, 0.7398], ["O", 0.4295, 0.5306, 0.0098], ["O", 0.4035, 0.1634, 0.3038], ["Ba", 0.9486, 0.3336, 0.7207], ["Ba", 0.2268, 0.8542, 0.8261], ["B", 0.3839, 0.7904, 0.5278], ["B", 0.5764, 0.3105, 0.1041], ["O", 0.0639, 0.3814, 0.9045], ["O", 0.2529, 0.655, 0.7656], ["B", 0.4674, 0.8144, 0.3318], ["N", 0.38, 0.5203, 0.4505], ["B", 0.7531, 0.9633, 0.8313], ["O", 0.5653, 0.866, 0.062], ["B", 0.0168, 0.078, 0.874], ["B", 0.387, 0.2074, 0.1897], ["B", 0.6454, 0.5331, 0.5542], ["B", 0.1906, 0.1494, 0.1554], ["N", 0.1916, 0.9884, 0.3634], ["O", 0.4097, 0.4404, 0.2543], ["O", 0.9554, 0.9734, 0.6151], ["O", 0.3815, 0.821, 0.4093], ["O", 0.7361, 0.2605, 0.5373], ["B", 0.4408, 0.602, 0.4937], ["O", 0.7719, 0.121, 0.995], ["B", 0.0957, 0.3085, 0.2073], ["O", 0.4882, 0.8264, 0.5837], ["B", 0.5707, 0.1154, 0.7133], ["B", 0.4933, 0.6064, 0.0574], ["Ba", 0.7749, 0.3268, 0.3265]]}, "run_times": ["r²SCAN and HSE06 on the channel's crystal in our DFT code (8 atoms): 91 s on 16 vCPUs (AMD EPYC).", "melt, quench and vibrations of the glass with PET-MAD, 6 runs (129 atoms): 4,871 to 5,123 s each on 4 vCPUs (AMD EPYC).", "r²SCAN relaxation of the glass in our DFT code, 6 runs (129 atoms): 512 to 1,041 s each on 16 vCPUs (AMD EPYC, Intel Xeon).", "levels of the glass in our DFT code, once with HSE06 and twice with dielectric-dependent PBE0, 6 runs (129 atoms): 366 to 731 s each on 16 vCPUs (AMD EPYC, Intel Xeon).", "melt and quench of the insulator on the channel with PET-MAD, 10 runs (280 atoms): 645 to 3,245 s each on 16 vCPUs (AMD EPYC, Intel Xeon).", "r²SCAN relaxation of the stack in our DFT code, 10 runs (280 atoms): 314 to 651 s each on 16 vCPUs (AMD EPYC, Intel Xeon)."]}